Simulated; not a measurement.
{"formula": "SrB2S4", "space_group": "R-3", "property": "Raman spectrum", "method": {"name": "harmonic modes at Γ, from force constants, Born charges and Raman tensors by perturbation theory in r²SCAN, with Placzek's formula for a powder's areas at 532 nm and 300 K, off resonance", "program": "The DFT code, with our own scripts for the modes, their symmetries and their areas", "known_error": "In our tests on 40 insulators, half of 110 measured Raman lines were met within 1.4%, and nine in ten within 7%; the line of largest area was the one that is measured strongest in 8 of 10 crystals (whose spectra we took from memory), and no efficiency was set against a measured one."}, "notes": ["Strongest means of largest area. Widths aren't calculated, and a narrow line may stand taller.", "Only a few kinds of bond are examined in naming a mode's motion, so it may also stretch others.", "The remaining notes are on the crystal's structure and ground state.", "A real form can lie above another if it is made at high pressure or temperature. DFT can also misrank two forms, as r²SCAN puts rutile above anatase, and hcp Co above bcc.", "The gap in r²SCAN is typically 20 to 30% too narrow, by our tests."], "caution": "Some of these results are doubtful; see the notes after them.", "structure": {"cell": {"a": 8.687, "c": 21.778}, "sites": [["Sr", "3a", 0, 0, 0], ["Sr", "6c", 0, 0, 0.1937], ["B", "18f", 0.0333, 0.2159, 0.5816], ["S", "18f", 0.0353, 0.2305, 0.4146], ["S", "18f", 0.0437, 0.28, 0.9072]], "relaxed_in": "r²SCAN", "starting_structure": "a measured one from the Crystallography Open Database"}, "values": {"lines_allowed_by_symmetry": 20, "strongest_line_cm-1": 62, "strongest_line_percent_of_area": 34, "strongest_line_efficiency_1e-9_per_cm_per_sr": 490, "total_efficiency_1e-9_per_cm_per_sr": 1400, "lines": [{"frequency_cm-1": 62, "symmetry": "Eg", "area_percent_of_strongest": 100, "kinetic_energy_and_motion": "S 76%, Sr 16%"}, {"frequency_cm-1": 67, "symmetry": "Eg", "area_percent_of_strongest": 53, "kinetic_energy_and_motion": "S 80%"}, {"frequency_cm-1": 71, "symmetry": "Ag", "area_percent_of_strongest": 2, "kinetic_energy_and_motion": "Sr 73%, S 26%"}, {"frequency_cm-1": 79, "symmetry": "Eg", "area_percent_of_strongest": 8, "kinetic_energy_and_motion": "Sr 68%, S 30%"}, {"frequency_cm-1": 90, "symmetry": "Ag", "area_percent_of_strongest": "<1", "kinetic_energy_and_motion": "S 83%"}, {"frequency_cm-1": 115, "symmetry": "Ag", "area_percent_of_strongest": 4, "kinetic_energy_and_motion": "S 71%, Sr 22%; turns B₃S₆ groups"}, {"frequency_cm-1": 144, "symmetry": "Eg", "area_percent_of_strongest": 27, "kinetic_energy_and_motion": "S 92%"}, {"frequency_cm-1": 170, "symmetry": "Ag", "area_percent_of_strongest": 1, "kinetic_energy_and_motion": "S 94%"}, {"frequency_cm-1": 220, "symmetry": "Eg", "area_percent_of_strongest": 11, "kinetic_energy_and_motion": "S 98%; bends B₃S₆ groups"}, {"frequency_cm-1": 262, "symmetry": "Eg", "area_percent_of_strongest": 26, "kinetic_energy_and_motion": "S 86%; bends B₃S₆ groups"}, {"frequency_cm-1": 290, "symmetry": "Ag", "area_percent_of_strongest": 6, "kinetic_energy_and_motion": "S 88%; bends B₃S₆ groups"}, {"frequency_cm-1": 329, "symmetry": "Ag", "area_percent_of_strongest": 26, "kinetic_energy_and_motion": "S 87%; bends B₃S₆ groups"}, {"frequency_cm-1": 400, "symmetry": "Ag", "area_percent_of_strongest": 5, "kinetic_energy_and_motion": "B 79%, S 21%; bends B₃S₆ groups"}, {"frequency_cm-1": 423, "symmetry": "Eg", "area_percent_of_strongest": "<1", "kinetic_energy_and_motion": "B 93%; bends B₃S₆ groups"}, {"frequency_cm-1": 440, "symmetry": "Ag", "area_percent_of_strongest": 12, "kinetic_energy_and_motion": "S 96%; stretches B–S symmetrically"}, {"frequency_cm-1": 484, "symmetry": "Eg", "area_percent_of_strongest": 2, "kinetic_energy_and_motion": "S 99%; stretches B–S"}, {"frequency_cm-1": 828, "symmetry": "Ag", "area_percent_of_strongest": "<1", "kinetic_energy_and_motion": "B 78%, S 22%; stretches B–S antisymmetrically"}, {"frequency_cm-1": 871, "symmetry": "Eg", "area_percent_of_strongest": 3, "kinetic_energy_and_motion": "B 82%, S 18%; stretches B–S"}, {"frequency_cm-1": 928, "symmetry": "Ag", "area_percent_of_strongest": 4, "kinetic_energy_and_motion": "B 87%; stretches B–S"}, {"frequency_cm-1": 948, "symmetry": "Eg", "area_percent_of_strongest": 6, "kinetic_energy_and_motion": "B 86%; stretches B–S"}], "optical_modes_by_where_symmetry_allows_them": {"Raman": "10Ag + 10Eg", "infrared": "10Au + 10Eu"}, "mean_electronic_permittivity": 4.2}, "ground_state": {"method": "r²SCAN", "program": "dft", "energy_above_hull_meV_per_atom": 13, "magnetic_order": "none"}, "notes_on_the_results": {"notes": ["For the three strongest lines, the sites with at least 15% of the kinetic energy are: S1 (55%), S2 (21%) and Sr2 (16%) in the Eg line at 62 cm⁻¹; S1 (63%) and S2 (17%) in the Eg line at 67 cm⁻¹; S2 (84%) in the Eg line at 144 cm⁻¹. An element's sites are numbered in the structure's order.", "In its harmonic spectrum, by frozen waves, a mode at Γ or on the zone's boundary is too soft, beside the calculation's noise, to be sure of its frequency or that it's real.", "The remaining notes are on the crystal's structure and ground state.", "The crystal lies 13 meV per atom above another structure of this formula, a measured one (COD 4027828) in space group P2_1/c."]}, "run_times": {"this_property": ["r²SCAN DFPT Γ-point phonons, permittivity and Born charges with their ground state (21 atoms, 3×3×3 k-mesh, further k-points of its own for the field's response): 24 s on 16 vCPUs (AMD EPYC).", "r²SCAN DFPT Raman tensors and χ⁽²⁾ with their ground state (21 atoms, 2×2×2 k-mesh, 3×3×3 k-mesh for the density and further k-points of its own for the field's response): 2.1 min on 16 vCPUs (Intel Xeon).", "Together these used 40 vCPU-minutes."]}}